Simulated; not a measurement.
{"formula": "Sc2Co3Cu", "space_group": "R-3m", "property": "relaxed structure and formation energy", "method": {"name": "r²SCAN", "program": "dft", "known_error": "On magnetic metals in our tests, it missed measured formation enthalpies by 0.08 eV per atom and volumes by 2% on average. Its competing phases and elements may have used any of our builds. Put on one zero, their energies agreed within 0.13 meV per atom in nine of ten, but about one magnetic run in fifty ended in another state."}, "notes": ["A learned potential took the relaxation's first steps, and DFT finished it. No distortion of lower symmetry was looked for, except any that an order of spins or orbitals brings, so the crystal may be unstable against one.", "The hull is built from a list of measured and predicted phases of these elements, in the same method. Most of those were relaxed by a learned potential and then loosely by DFT, which in a few left the potential's cell as it was.", "In our tests the cohesive energies of 22 transition metals missed by 0.4 eV per atom on average, and a compound carries its elements' errors in proportion.", "The states at the Fermi level are averaged over about 0.1 eV.", "The formation energy is relative to hcp Sc (ferromagnetic in r²SCAN, unlike the real metal; the moments lower that metal by about 40 meV per Sc atom), ferromagnetic fcc Co (lower in r²SCAN than its usual form) and fcc Cu.", "Our list of phases has no other structure of this formula, so none was compared.", "r²SCAN puts the magnetic metals Cr, Fe and Co too low in energy beside many of their compounds, so one that has been made can seem unstable, most of all where that element is among its competing phases. In our tests, the formation energies of CoSb, Co₂P, Zr₂Co, HfCo₂, FeGe, FeSi and Cr₃Si lay about 0.1 to 0.2 eV per atom above measured ones, but those of Pt's alloys with Cr or Fe (CrPt₃, FePt, FePt₃ and Fe₃Pt) lay about as far below.", "r²SCAN can give a metal moments that are too large, or that the real one lacks, and can choose the wrong order."], "structure": {"cell": {"a": 4.828, "c": 12.523}, "sites": [["Sc", "6c", 0, 0, 0.3817], ["Co", "9d", 0.5, 0, 0.5], ["Cu", "3a", 0, 0, 0]], "relaxed_in": "r²SCAN", "before_relaxation": {"source": "a calculated one, made by putting other elements into a structure from the Materials Project or the Crystallography Open Database and relaxing it with the learned potential PET-OMat", "space_group": "R-3m", "cell": {"a": 4.885, "c": 12.154}, "sites": [["Sc", "6c", 0, 0, 0.3779], ["Co", "9d", 0.5, 0, 0.5], ["Cu", "3a", 0, 0, 0]]}}, "values": {"formation_energy_eV_per_atom": -0.273, "energy_above_hull_meV_per_atom": 0, "cohesive_energy_eV_per_atom": 4.63, "band_gap_eV": 0.0, "states_at_fermi_level_per_eV_per_atom": 0.54, "unenhanced_sommerfeld_coefficient_mJ_per_K2_per_mol_of_atoms": 1.27, "density_g_per_cm3": 6.51, "volume_Å3_per_atom": 14.04, "magnetic_order": "ferromagnetic", "kind_of_order_is_decided_in_this_method": true, "net_moment_μB_per_formula_unit": 3.37, "dimensions_of_bonding": 3, "is_polar": false, "nearest_neighbours_Å": {"Co–Co": 2.41, "Co–Cu": 2.51, "Sc–Co": 2.83}, "neighbours": {"Sc": "9 Co (6 at 2.83 and 3 at 3.03 Å), 3 Cu at 2.85 Å and 4 Sc (1 at 2.96 and 3 at 3.04 Å)", "Co": "4 Co at 2.41 Å, 2 Cu at 2.51 Å and 6 Sc (4 at 2.83 and 2 at 3.03 Å) [icosahedron]", "Cu": "6 Co at 2.51 Å and 6 Sc at 2.85 Å [icosahedron]"}, "lowest_mixture_of_other_formulas": [{"formula": "ScCo2", "space_group": "Fd-3m", "share_of_atoms": 0.692, "formation_energy_eV_per_atom": -0.275, "structure_is_from": "the Materials Project"}, {"formula": "Sc2CoCu2", "space_group": "I4/mmm", "share_of_atoms": 0.192, "formation_energy_eV_per_atom": -0.274, "structure_is_by_analogy": true}, {"formula": "Sc2Cu7", "space_group": "C2/m", "share_of_atoms": 0.115, "formation_energy_eV_per_atom": -0.219, "structure_is_from": "our own calculations"}], "energy_above_that_mixture_meV_per_atom": -5}, "run_times": {"relaxation_and_ground_state": ["The learned potential PET-OMat, first guess at the structure, which DFT may not use (6 atoms): 7 s on 4 vCPUs (AMD EPYC).", "r²SCAN single point, 2 runs (6 atoms, spin-polarised): 15 s (5×5×5 k-mesh) and 28 s (8×8×8 k-mesh, light settings) on 4 vCPUs (AMD EPYC).", "r²SCAN relaxation, 4 runs (spin-polarised): from 12 s (6 atoms, 448 k-points, 6 steps) to 35 s (24 atoms, 128 k-points, 5 steps) on 16 vCPUs (AMD EPYC), summing to 82 s.", "r²SCAN single point, 6 runs: from 8 s (6 atoms, 8×8×8 k-mesh, light settings) to 26 s (6 atoms, 8×8×8 k-mesh, spin-polarised, light settings) on 4 vCPUs (AMD EPYC), summing to 1.9 min.", "r²SCAN single point, 8 runs (spin-polarised): from 18 s (12 atoms, 500 k-points) to 38 s (12 atoms, 256 k-points, light settings) on 16 vCPUs, summing to 3.2 min.", "r²SCAN single point with band energies (6 atoms, 1,200 k-points, bands at 288 k-points, spin-polarised): 17 s on 16 vCPUs (AMD EPYC).", "Together these used 89 vCPU-minutes."]}}